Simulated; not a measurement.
{"formula": "LiCdPO4", "space_group": "Pna2_1", "property": "electronic permittivity and Born charges", "method": {"name": "HSE06 perturbation theory, with the ions held, on the structure from r²SCAN", "program": "dft", "known_error": "In our tests of HSE06 on 19 crystals without moments, the electronic permittivity was typically 2% from the measured one, and at worst 35% too low."}, "notes": ["The indices and the reflectance, at normal incidence, hold well below the gap and above the vibrations, and the polarisability is by Clausius and Mossotti's relation. A single permittivity is a mean over directions, and the single index and the reflectance follow from the mean electronic permittivity. The principal indices are listed lowest first, and the birefringence is their spread.", "Tensors have x along a and y in the plane of a and b, and a Born tensor is that of the atom at its site's listed position, with a row for each direction of the field. An element's sites are numbered in the structure's order.", "The structure's stability wasn't tested in HSE06.", "The remaining notes are on the crystal's structure and ground state.", "The gap in r²SCAN is typically 20 to 30% too narrow, by our tests."], "structure": {"cell": {"a": 10.711, "b": 4.8, "c": 6.305}, "sites": [["Li", "4a", 0.0066, 0.0278, 0], ["Cd", "4a", 0.2166, 0.5489, 0.2638], ["P", "4a", 0.0874, 0.6082, 0.7682], ["O", "4a", 0.0462, 0.2706, 0.2658], ["O", "4a", 0.0917, 0.291, 0.7742], ["O", "4a", 0.1541, 0.7445, 0.9621], ["O", "4a", 0.1542, 0.7349, 0.5707]], "relaxed_in": "r²SCAN", "starting_structure": "a measured one from the Crystallography Open Database"}, "values": {"electronic_permittivity": 2.8, "refractive_index": 1.67, "principal_refractive_indices": [1.658, 1.678, 1.685], "birefringence": 0.027, "reflectance_below_the_gap": 0.063, "electronic_polarisability_Å3_per_formula_unit": 7.26, "electronic_permittivity_tensor": [[2.84, 0, 0], [0, 2.75, 0], [0, 0, 2.82]], "born_charges_e": [{"site": "Li", "mean": 1.11, "tensor": [[0.97, -0.06, -0.21], [-0.03, 1.28, 0.09], [-0.16, 0.12, 1.07]]}, {"site": "Cd", "mean": 2.47, "tensor": [[2.65, 0.04, 0.01], [0, 2.21, 0], [0.01, -0.01, 2.55]]}, {"site": "P", "mean": 3.34, "tensor": [[3.34, -0.13, 0.01], [0.23, 3.33, -0.04], [0.01, -0.01, 3.35]]}, {"site": "O1", "mean": -1.7, "tensor": [[-2.42, 0.2, 0.03], [0.04, -1.42, -0.01], [0.02, 0, -1.26]]}, {"site": "O2", "mean": -1.66, "tensor": [[-1.38, 0.23, 0.03], [0.24, -2.41, 0.05], [0.02, 0.04, -1.18]]}, {"site": "O3", "mean": -1.78, "tensor": [[-1.57, -0.28, -0.4], [-0.3, -1.53, -0.08], [-0.47, -0.14, -2.25]]}, {"site": "O4", "mean": -1.78, "tensor": [[-1.59, -0.28, 0.4], [-0.29, -1.47, 0.09], [0.46, 0.14, -2.28]]}]}, "ground_state": {"method": "r²SCAN", "program": "dft", "energy_above_hull_meV_per_atom": 0, "magnetic_order": "none"}, "run_times": {"this_property": ["HSE06 single point (28 atoms, 8 k-points): 17 s on 16 vCPUs (AMD EPYC).", "HSE06 DFPT permittivity and Born charges with their ground state (28 atoms, 8 k-points, further k-points of its own for the field's response): 1.9 min on 16 vCPUs (AMD EPYC).", "Together these used 34 vCPU-minutes."]}}